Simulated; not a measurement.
{"film": "W", "face": "W(110)", "precursor": "WCl5", "co_reactants": ["O2"], "about": "A calculated cycle of thermal atomic layer deposition (ALD), in growth on one face of the film itself, so it says nothing of nucleation on another material. Its values are calculated, and use a measurement only where they say so. The precursor and the process may never have been tried, and volatility wasn't calculated. * marks an adsorbed species, (g) a gas and (s) a solid. Formulas show which atoms are joined, and no multiple bonds.", "caveat": "In rev-vdW-DF2's tests of this slab with Cl, CO and an adatom, a finer k-mesh than the energies' moved an energy of adsorption by up to 0.04 eV (2.1%), a wider cell (where the site was the same) by 0.010 eV (0.5%), and more held layers by 0.02 eV (0.8%), where the percentages are of those energies' mean size.", "series": ["Thermal ALD on W(110) with O2, in which the metal's precursor changes", "Thermal ALD on W(110) from WCl5, in which the co-reactant changes", "Thermal ALD from WCl5 and O2, in which the film or its face changes"], "conditions": "WCl5 at 10 Pa for 2 s, then O2 at 100 Pa for 10 s, each followed by 5 s in vacuum.", "method": {"slab": "The slab was cut from the crystal at rev-vdW-DF2's lattice (a = 3.172 Å), and is 6.7 Å thick, with its lowest 50% of atoms held.", "dft": "Plane-wave PAW DFT in our DFT code. Each adsorbed fragment and each step was calculated alone on a slab about 11 to 14 Å wide. Learned potentials proposed poses and paths, and rev-vdW-DF2 gave the structures and the adsorbates' harmonic vibrations. r²SCAN+rVV10, optB88-vdW and RPBE are single points on those. optB88-vdW is close kin to rev-vdW-DF2, so their agreement shows little. RPBE has no dispersion, and can leave a molecule unbound on those structures, which acts as a false barrier to its landing, so its kinetics means little for bulky precursors.", "network": "The steps were listed by rule: the loss of each ligand, the scissions of small fragments, chosen transfers of H and of ligands, and the ways to volatile products. A step outside that list may be faster. A metal complex or silane that any of our cycles doses is taken only in the pose in which it lands, even where a step makes it on the face. Some have a form that is lower by 0.2 to about 2 eV, so such a step can be far too slow.", "rates": "Harmonic transition-state theory, on the adsorbates' own modes less a saddle's lowest, with those under 50 cm⁻¹ raised to that, and ideal gases with their full entropy. There's no tunnelling, and equivalent paths count once. Diffusion and a molecule's landing in its adsorbed state are assumed to have no barrier. An atom joins or leaves a solid, with no barrier, as a bare adatom. On a flat face a lone one usually lies well above the solid, so the last ligand may leave more easily at a real step or island. A metal atom can also do so with one of the face's O, as at a kink, and in a further run with one halogen. Either can give etching, which may or may not be real. Where DFT's layers of a compound film's own elements, or of Al or Zn, gather into islands, atoms also pass straight between those and the solids, which can speed etching as well as growth, though a step's values are a lone adatom's. Other atoms first have to leave theirs.", "simulation": "Our own mean-field rate equations, with 15 sites a nm² and nothing fitted to measurements, ran from the clean face for up to 100 cycles. Residues can go on building up for thousands, so even a growth that isn't marked as still changing may later fall, or stop. By-products never return, one with a metal, Si or B but no C or H leaves no faster than its vapour pressure in that functional allows (where it isn't also a reactant, and the calculated solids and 100 Pa of O2 can make it up; RPBE's is often many powers of ten above the others', and can give false etching), and the face keeps its structure. In a cycle, residues stay on top and block the face, and a solid that their chemical potentials favour is only noted. The precursor was also run by itself, on the steps that all its cycles on this face share, and once more with its metal's carbides, nitrides, oxides and phosphides free to grow and one atomic layer of the film within reach. Any carbon of its own can also become graphite, with no barrier, in a third such run, and in no other. In those three its own O, and its N except on a nitride, are crowded as its other fragments are. No other solid has a surface of its own, so the model can miss the growth of an oxide that ends a real window. The cycles ended sooner only where they repeated exactly, or were very slow to integrate. Any others are marked as still changing if their deposit varied by over 5% plus 0.005 atoms a nm² in the last 30, unless they swing. A swing's mean can depend on the time steps. Bare foreign adatoms that are under 1e-20 a site name no solid, unless the face also holds islands of them, or bare carbon chains.", "crowding": "A fragment's binding weakens as in DFT's layers of it, or of one with the same two or more atoms other than H, and steeply beyond the densest, which a small cell can make too sharp for a large ligand. Any other, and NH3, is raised by the layer's spreading pressure times its van der Waals footprint, and if it's volatile by at most its binding. Any attraction in DFT's layers is left out, unless single atoms gather into islands. A gas with a calculated vapour pressure counts as volatile above 1e-4 Pa, a sharp switch that can itself start or stop the growth. Only this cycle's own layers lend their curves, so another cycle on this face may crowd the same fragment differently. A molecule that may lie on top of the layer takes almost no room, so one that evaporates slowly can pile up past a layer. A metal complex's saddle is raised as its reactants are, and any other by the mean of its two sides. There are no hydrogen bonds between unlike species, so NH3 and H2O are hindered too much. In 5678 of our rev-vdW-DF2 calculations of a fragment or a saddle in a layer of another, made after this rule was chosen, the mean rise was 0.52 eV, and 0.80 eV by this rule, whose mean error was 0.50 eV (77% of the rises' mean size). 40% of those layers were of O, CO, Cl or F, and 75% on pure metals. A full layer can jam, since a step's products need their whole size in it, which can give a false lack of growth. Growth can be very sensitive to those sizes: making one residue 7% smaller cut one cycle's a hundredfold, and giving fragments that differ only in H their own sizes, in place of one, moved some onsets by over 200 K, in several functionals alike. The model also assumes that H crowds only H, that bare metal atoms crowd only each other, that a co-reactant's own O, N, halogen, Si, B, Al or Zn species crowd only each other (but for O beside a halide or oxide precursor), and that all the rest crowd each other. In DFT's layers those groups do crowd each other. The assumption stands in for a real layer's defects and for reactions on top of it, so the groups' amounts can add up to more than a real face holds. One further run has a single group."}, "checks_against_measurements": ["This model missed our pass mark against published processes (70% of each outcome right, and temperatures within 50 K, better than guessing their median and 75% in order). So did an earlier version, whose cases guided its changes. It ran at its own doses, on flat faces, and is fitted to no case, but wasn't built blind to any. Growth counted, self-limited or not, at any temperature that the paper tried, unless one foreign solid stayed favoured. The figures are rev-vdW-DF2's. Its new cases are too few for a pass. Of 6 processes that grew the metal, it grew it in 3, but all of those are just old cases with one more dose. In 6 that grew an oxide or a nitride, it grew no metal, but nothing else either. For 7 precursors, its temperatures of decomposition were a mean 219 K from the published ones (42% of the absolute temperature; +162 K with its sign), or 120 K (23%; +40 K) if their carbon can become graphite, against 85 K for guessing their median. Many of the published ones are only upper bounds, and one is disputed. On the old cases, which are no test of the changes, it grew the metal in 19 of the 24 that did (RPBE in 4, and rev-vdW-DF2 in 2 if every adsorbate crowds every other), and wrongly in 3 of the 11 that didn't. It was off by 78 K (16%; +58 K) in 18 lowest reported temperatures of growth, against 47 K for guessing, and by 267 K (50%; +255 K) in 8 of decomposition, or 126 K (24%; +37 K) with graphite, against 86 K. Temperatures outside 50 to 650 °C count as those ends, and without graphite 9 of the 15 precursors didn't decompose below 650 °C. Most of the processes that grew the metal burn the ligands of Ru, Rh or Ir, and none confirms the model's growth from a chloride, or of a silicide or an aluminide.", "The model also missed our pass mark on published processes for Co, Cu, Ni, Pt, W and four nitrides, with no silicide or aluminide among them. They were listed beforehand, but the model was then changed after runs on closely related cycles, and a few weren't calculated. In rev-vdW-DF2 it grew the metal in 13 of 15 that did (7 if every adsorbate crowds every other, and 4 in RPBE), though two of those were only a Cu precursor's own decomposition. The count stayed at 13 until more of nitrogen's steps were added, which made it 14, but that came after these results had been seen, so the gain is no test. It grew the metal in just 2 of 12 more that had been set aside as poorer tests. It grew a conducting nitride in 2 of 10 that did, and only from 450 °C. Of 28 that gave an oxide, another nitride or nothing, it wrongly grew the conductor in 11 (4 with that crowding), and nothing in 14. With O₂ or O₃ as the only co-reactant, all 12 processes of Co, Cu, Ni and W really gave oxides, but it gave the metal in 7. It was off by a mean 122 K (23% of the absolute temperature; +89 K with its sign) in 11 lowest reported temperatures of growth, most of all on the nitrides, against 79 K for guessing their median. In 11 temperatures of decomposition, many only bounds and none on Cu or Ni, it was off by 264 K (51%; +264 K), or 135 K (26%; +84 K) with graphite, against 66 K. Those figures count as 650 °C the 2 that didn't grow below that, and the 7 that didn't decompose (1 with graphite).", "Against the tabulated enthalpies of 26 whole reactions of 12 precursors (halides, carbonyls and RuO₄), for each molecule of precursor, the mean absolute error was 1.57 eV (47% of the mean size) in rev-vdW-DF2, 1.59 (47%) in r²SCAN+rVV10, 1.94 (57%) in optB88-vdW and 1.76 (52%) in RPBE. Every one was too far uphill in every method, so the methods' spread doesn't show this error. VASP repeated three of them in all but RPBE, and was a further 0.05 to 0.36 eV uphill (2% to 13% of the error). In rev-vdW-DF2, 93 differences between them of over 0.3 eV (5.1 on average) were 15% off, and 95% had the right sign. So rev-vdW-DF2 missed our pass mark (0.5 eV and 15%). For 3 that burn two precursors' ligands, the mean absolute error was 5.53 eV (8.9% of the mean size) in rev-vdW-DF2, 4.46 (7.1%) in r²SCAN+rVV10, 5.67 (9.1%) in optB88-vdW and 4.88 (7.8%) in RPBE. So rev-vdW-DF2 missed our pass mark (the same).", "Against 15 barriers of small molecules on Ru, Rh, Ir and NiAl, derived from measurements (three are those of functionals that match molecular beams, one of them RPBE), the mean absolute error was 0.41 eV (46% of the mean size) in rev-vdW-DF2, 0.50 (55%) in r²SCAN+rVV10, 0.35 (39%) in optB88-vdW and 0.16 (18%) in RPBE. On average rev-vdW-DF2 put the 7 from the gas 0.56 eV (77%) too low, the 5 splittings on the surface 0.29 eV (31%) too low and the 3 recombinations 0.28 eV (22%) too high. In rev-vdW-DF2, 29 differences between them of over 0.2 eV (0.87 on average) were 58% off, and 86% had the right sign. So rev-vdW-DF2 missed our pass mark (0.2 eV and 25%, with differences under 50% off and 85% right in sign). RPBE met it. Trends between faces are barely tested. No measured case had a halogen, a precursor or a large ligand, or was on Mo or a silicide.", "Against 9 binding energies of H, O and small molecules on Ru, Rh and Ir, derived from measurements, the mean absolute error was 0.33 eV (29% of the mean size) in rev-vdW-DF2, 0.49 (43%) in r²SCAN+rVV10, 0.33 (29%) in optB88-vdW and 0.29 (25%) in RPBE. In rev-vdW-DF2, all of them were too strong. RPBE's error is mostly that of NH₃ and two alkanes, which it binds too weakly or not at all. In rev-vdW-DF2, 7 differences between them of over 0.2 eV (0.61 on average) were 25% off, and 100% had the right sign. So rev-vdW-DF2 missed our pass mark (0.2 eV and 25%, with differences under 50% off and 85% right in sign). Trends between faces are barely tested. No measured case had a halogen, a precursor or a large ligand, or was on Mo or a compound."], "this_network": {"fragments": 19, "steps": {"with a saddle": 19, "with no saddle on their lowest proposed path": 2, "dropped, since a fragment of theirs falls apart by itself": 1}, "layers": 2}, "how_steps_are_given": "Each functional's list is the reaction energy and the barrier (electronic, in eV), and log10 of the rate constant per second at 200, 300 and 400 °C. All are for the bare face, and count from reactants that lie apart, so crowding changes them. A rate is the constant times each reactant's coverage, and a landing's is for one site at its dose's pressure. The bonds and the prefactor are rev-vdW-DF2's, and the prefactor goes with the electronic barrier at 300 °C. The lists of fastest steps rank only scissions, chosen transfers and desorption, and not additions or most other reverse steps, which may be faster.", "cycle": {"simulation": "rev-vdW-DF2's at 400 °C", "outcome": "no growth of W, with solid W17O47 favoured", "route": "A closed route for one unit of film, which doesn't run at any useful rate. It's pieced together from the commonest steps in any of that simulation's cycles, with a preference for taking up a co-reactant and for ordinary by-products. On balance this route takes up no O2.", "net": {"reaction": "WCl5(g) → W(s) + 5/2 Cl2(g)", "electronic energy, and free energy at 200, 300 and 400 °C with each gas at 1 bar, in eV": {"rev-vdW-DF2": [5.0, 4.12, 3.95, 3.78], "r²SCAN+rVV10": [5.56, 4.68, 4.51, 4.34], "optB88-vdW": [5.25, 4.37, 4.2, 4.03], "RPBE": [5.06, 4.17, 4.01, 3.84]}, "agreement": "The functionals agree on the sign at 300 °C, where they differ by up to 0.56 eV, or 13% of its mean size.", "by_other_methods": {"about": "Enthalpy at 298 K, partly from measurement. The gases and the solid's free atoms are in each method, in Gaussians, with rev-vdW-DF2's vibrations. The atoms condense by their elements' measured enthalpies of sublimation (CRC Handbook, 2000), and a compound forms from its elements in rev-vdW-DF2. It has no spin–orbit coupling, whose lowering of a heavy atom would put deposition further downhill. No rate or simulation uses it. Against the tabulated enthalpies of 12 reductions of gaseous halides and oxides by H₂, the mean absolute error was 0.46 eV (20% of the mean size) in ωB97M-V, 0.55 (23%) in ωB97M(2) and 0.35 (15%) in CCSD(T). So ωB97M-V missed our pass mark (0.5 eV and 15%). On the 26 reactions by which the slabs' methods were checked, the mean absolute error was 0.72 eV (21% of the mean size) in ωB97M-V, 0.85 (25%) in ωB97M(2) and 0.32 (9.4%) in CCSD(T). On the 3 that burn ligands, the mean absolute error was 1.68 eV (2.7% of the mean size) in ωB97M-V, 1.68 (2.7%) in ωB97M(2) and 0.32 (2.1%) in CCSD(T) (on the 1 that gave a value). No scored case had Rh or Ir.", "enthalpy_at_25_°C_eV": {"CCSD(T)": 4.79, "ωB97M-V": 4.57, "ωB97M(2)": 5.24}}}, "doses": [{"dose": "WCl5", "sum": "WCl5(g) → W(s) + 5/2 Cl2(g)", "steps": [{"step": "WCl5(g) → WCl5*", "rev-vdW-DF2": [-5.7, 0.0, 3.6, 3.6, 3.6], "r²SCAN+rVV10": [-6.14, 0.0, 3.6, 3.6, 3.6], "optB88-vdW": [-5.54, 0.0, 3.6, 3.6, 3.6], "RPBE": [-3.6, 0.0, 3.6, 3.6, 3.6]}, {"step": "WCl5* → WCl4* + Cl*, with no saddle by assumption", "note": "Many starts of WCl5* fell apart as they relaxed on the learned potential PET-MAD, so the simulation lets it split and rejoin with no saddle, beside any path that has one. DFT didn't test that.", "reaction_energy_eV": {"rev-vdW-DF2": -0.87, "r²SCAN+rVV10": -0.96, "optB88-vdW": -0.84, "RPBE": -0.74}}, {"step": "WCl4* → WCl3* + Cl*", "note": "In DFT further bonds parted beyond its top.", "rev-vdW-DF2": [-0.52, 0.02, 12.6, 12.6, 12.6], "r²SCAN+rVV10": [-0.58, 0.0, 12.8, 12.8, 12.8], "optB88-vdW": [-0.53, 0.03, 12.5, 12.5, 12.6], "RPBE": [-0.84, 0.07, 12.1, 12.2, 12.3], "bonds_at_the_saddle": "W–Cl 2.79 Å", "log10_prefactor": 12.8}, {"step": "WCl3* → WCl2* + Cl*", "rev-vdW-DF2": [-0.89, 0.41, 8.5, 9.3, 9.8], "r²SCAN+rVV10": [-1.0, 0.43, 8.3, 9.1, 9.6], "optB88-vdW": [-0.84, 0.41, 8.5, 9.3, 9.8], "RPBE": [-0.68, 0.56, 6.9, 7.9, 8.6], "bonds_at_the_saddle": "W–Cl 2.46 Å", "log10_prefactor": 12.8}, {"step": "WCl2* → WCl* + Cl*", "rev-vdW-DF2": [0.08, 0.74, 5.3, 6.7, 7.7], "r²SCAN+rVV10": [-0.05, 0.8, 4.7, 6.2, 7.3], "optB88-vdW": [0.09, 0.75, 5.3, 6.7, 7.7], "RPBE": [-0.1, 0.79, 4.8, 6.3, 7.3], "bonds_at_the_saddle": "W–Cl 3.09 Å", "log10_prefactor": 13.2}, {"step": "WCl* → W* + Cl*", "rev-vdW-DF2": [-0.03, 0.47, 7.5, 8.4, 9.0], "r²SCAN+rVV10": [-0.03, 0.55, 6.6, 7.6, 8.3], "optB88-vdW": [0.03, 0.49, 7.3, 8.2, 8.8], "RPBE": [0.32, 0.77, 4.3, 5.7, 6.7], "bonds_at_the_saddle": "W–Cl 2.92 Å", "log10_prefactor": 12.5}, {"step": "2 Cl* → Cl2(g)", "times": "5/2", "note": "No minimum was found for Cl2*, whose pieces stand for it.", "rev-vdW-DF2": [5.7, 5.7, -43.9, -33.5, -26.2], "r²SCAN+rVV10": [6.27, 6.27, -50.1, -38.6, -30.5], "optB88-vdW": [5.64, 5.64, -43.4, -33.0, -25.8], "RPBE": [4.76, 4.76, -34.0, -25.3, -19.2], "log10_prefactor": 16.6}, {"step": "W* → W(s)", "reaction_energy_eV": {"rev-vdW-DF2": -1.3, "r²SCAN+rVV10": -1.36, "optB88-vdW": -1.22, "RPBE": -1.2}}]}]}, "competing_reactions": {"fastest_steps_of_each_reactant_and_ligand": {"WCl5*": [{"step": "WCl5* → WCl4* + Cl*, with no saddle by assumption", "values": "as above"}, {"step": "WCl5* → WCl4* + Cl*", "rev-vdW-DF2": [-0.87, 0.1, 11.7, 11.9, 12.0], "r²SCAN+rVV10": [-0.96, 0.07, 12.1, 12.2, 12.3], "optB88-vdW": [-0.84, 0.11, 11.6, 11.8, 12.0], "RPBE": [-0.74, 0.13, 11.4, 11.6, 11.8], "bonds_at_the_saddle": "W–Cl 2.78 Å", "log10_prefactor": 12.8}, {"step": "WCl5* → WCl5(g)", "rev-vdW-DF2": [5.7, 5.7, -41.7, -31.3, -24.0], "r²SCAN+rVV10": [6.14, 6.14, -46.4, -35.2, -27.3], "optB88-vdW": [5.54, 5.54, -40.0, -29.9, -22.8], "RPBE": [3.6, 3.6, -19.3, -12.8, -8.3], "log10_prefactor": 18.8}], "O2*": [{"step": "O2* → 2 O*, with no saddle by assumption", "note": "Many starts of O2* fell apart as they relaxed on the learned potential PET-MAD, so the simulation lets it split and rejoin with no saddle, beside any path that has one. DFT didn't test that.", "reaction_energy_eV": {"rev-vdW-DF2": -6.97, "r²SCAN+rVV10": -7.58, "optB88-vdW": -6.98, "RPBE": -6.43}}, {"step": "O2* → 2 O*", "rev-vdW-DF2": [-6.97, 0.11, 11.4, 11.6, 11.7], "r²SCAN+rVV10": [-7.58, 0.09, 11.6, 11.8, 11.9], "optB88-vdW": [-6.98, 0.1, 11.5, 11.6, 11.8], "RPBE": [-6.43, 0.18, 10.6, 10.9, 11.2], "bonds_at_the_saddle": "O–O 1.30 Å", "log10_prefactor": 12.5}, {"step": "O2* → O2(g)", "rev-vdW-DF2": [1.62, 1.62, -0.9, 2.0, 4.0], "r²SCAN+rVV10": [1.41, 1.41, 1.3, 3.8, 5.5], "optB88-vdW": [1.65, 1.65, -1.2, 1.7, 3.7], "RPBE": [1.17, 1.17, 3.9, 5.9, 7.3], "log10_prefactor": 16.2}]}, "the_precursor_alone": {"about": "One dose and purge of the precursor on the clean face at 400 °C, in rev-vdW-DF2's simulation.", "gases_given_off_less_taken_up_per_nm2": {"WCl5(g)": -5.9, "WCl4(g)": 4.0, "Cl2(g)": 1.4}, "left_on_each_nm2": {"Cl*": 10}, "doubt": "For its gases to leave at 400 °C, the model's crowding has to weaken their binding: WCl4's by at least 2.8 eV and Cl2's by at least 3.4 eV. On a real face they may stay, or react in another way.", "one_of_its_routes": "WCl5(g) → WCl4(g) + Cl*", "steps": [{"step": "WCl5(g) → WCl5*", "values": "as above"}, {"step": "WCl5* → WCl4* + Cl*, with no saddle by assumption", "values": "as above"}, {"step": "WCl4* → WCl4(g)", "rev-vdW-DF2": [5.45, 5.45, -38.6, -28.6, -21.7], "r²SCAN+rVV10": [5.6, 5.6, -40.1, -29.9, -22.8], "optB88-vdW": [5.3, 5.3, -36.9, -27.3, -20.5], "RPBE": [3.36, 3.36, -16.3, -10.2, -6.0], "log10_prefactor": 19.3}]}, "by_thermodynamics": {"about": "Each reactant's most favourable overall reaction by itself or with the film, whatever its rate, among the calculated solids and this network's gases, by rev-vdW-DF2's free energy at 300 °C.", "WCl5": "none", "O2": {"reaction": "0.7234 W(s) + O2(g) → 0.04255 W17O47(s)", "electronic energy, and free energy at 200, 300 and 400 °C with each gas at 1 bar, in eV": {"rev-vdW-DF2": [-6.19, -5.28, -5.1, -4.92], "r²SCAN+rVV10": [-6.32, -5.42, -5.24, -5.06], "optB88-vdW": [-6.47, -5.56, -5.38, -5.2], "RPBE": [-5.42, -4.51, -4.33, -4.15]}, "agreement": "The functionals agree on the sign at 300 °C, where they differ by up to 1.05 eV, or 21% of its mean size."}}, "decomposition_in_the_gas": {"method": "Single points in Gaussian bases in our DFT code, on PBE0-D3(BJ) structures, for the single steps that a search with the learned potential OrbMol-v2 found likeliest. Saddles have transition-state theory's rates, and bonds that break without one a ceiling, from rejoining at every collision. The rates are for 10 Pa of the vapour in 100 Pa of N2, and are forward ones alone, so less is lost where the products rejoin. Surfaces, chains and routes of several steps aren't counted, and can be far faster. Against 5 measured rates of silanes' and aluminium alkyls' eliminations at high pressure, the rates were off by a mean factor of 18.1 in ωB97M-V, 19.8 in PBE0-D3(BJ) and 86.0 in r²SCAN-D4. As free-energy barriers, in ωB97M-V, 8 differences between them of over 0.2 eV (0.68 on average) were 29% off, and 100% had the right sign. So ωB97M-V missed our pass mark (tenfold, with differences under 50% off and 85% right in sign). No transition metal's rate was checked, nor the slowing at low pressure. These rates aren't in the simulation.", "WCl5": {"fastest_at_400_°C": "WCl5 → WCl4 + Cl", "log10 of a ceiling on the calculated channels' forward rate per second at 200, 300 and 400 °C": {"ωB97M-V": [-11.3, -6.5, -3.4], "PBE0-D3(BJ)": [-12.7, -7.7, -4.2], "r²SCAN-D4": [-14.1, -8.8, -5.2], "ωB97M(2)": [-12.9, -7.8, -4.4], "CCSD(T)": [-11.7, -6.9, -3.6]}}, "O2": {"fastest_at_400_°C": "O2 → 2 O", "log10 of a ceiling on the calculated channels' forward rate per second at 200, 300 and 400 °C": {"ωB97M-V": [-48.3, -38.7, -32.0], "PBE0-D3(BJ)": [-49.1, -39.4, -32.5], "r²SCAN-D4": [-51.4, -41.2, -34.1], "ωB97M(2)": [-47.9, -38.4, -31.7], "CCSD(T)": [-45.8, -36.6, -30.2]}}}}, "simulated_growth": {"about": "Simulated every 25 °C. Growth is the metal's atoms a nm² in the last cycle, and counts from 0.15. It's unlimited, as in chemical vapour deposition, if it's over 30 or if a dose of the precursor by itself still deposits over a quarter as much after 200 to 1,900 s of it, on the shared steps, which lack any traps or routes that this cycle's add. That deposit may then still be changing, by tenfold or more. What one reactant deposits otherwise is named at about that share, and etching is a net loss of the metal. Such rates assume an endless supply of gas. Self-limited growth needn't be saturated, since the cycle may clear the residues that stop a reactant by itself. A window is where growth is self-limited, the metal's share of the deposit is within 9 at.% of the film's, the precursor doesn't go on depositing with its residues, and no foreign solid is named. One is named only if it's favoured at the end of every dose (in unlimited growth, of the precursor's), among the elements and the incomplete set of compounds, nearly all binary, that were calculated. The face also has to hold over one atom a nm² of each of its foreign elements, even if only in whole ligands, so a solid may be favoured within a window too. Of several, the one that gains most for each of its atoms is named, though another may be more stable. All four functionals put every checked deposition from a halide, a carbonyl or RuO4 too far uphill, by about half of its enthalpy's mean size, so a lack of growth, or etching, may be false even where they agree.", "doubt": "WCl4 leaves as fast as its vapour pressure in the model allows at 125 °C in rev-vdW-DF2; 75 °C in r²SCAN+rVV10; 150 °C in optB88-vdW. That rate is an upper bound, and the pressure can be several powers of ten off, so any etching, onset or end of growth there is unsure. Near or below the simulated amounts of O*, DFT's layers rebuild the face or react, so their saturation is unsure, and a real face may go on reacting.", "rev-vdW-DF2": {"outcomes": {"50 to 650 °C": "no growth of W, with solid W17O47 favoured"}, "°C": [100, 150, 200, 250, 300, 350, 400], "W in a cycle": [0, 0, 0, 0, 0, 0, 0], "W from the precursor alone": [0, 0, 0, 0, 0, 0, 0], "at_400_°C_where_the_cycles_give_no_growth": {"left_on_each_nm2": {"O*": 19}}}, "r²SCAN+rVV10": {"outcomes": {"50 to 75 °C": "no growth of W, with solid W17O47 favoured", "100 °C": "no growth of W, with solid WO3 favoured", "125 °C": "no growth of W, with solid W17O47 favoured", "150 °C": "no growth of W, with solid WO3 favoured", "175 to 650 °C": "no growth of W, with solid W17O47 favoured"}, "°C": [100, 150, 200, 250, 300, 350, 400], "W in a cycle": [0, 0, 0, 0, 0, 0, 0], "W from the precursor alone": [0, 0, 0, 0, 0, 0, 0], "at_400_°C_where_the_cycles_give_no_growth": {"left_on_each_nm2": {"O*": 19}}}, "optB88-vdW": {"outcomes": {"50 to 650 °C": "no growth of W, with solid W17O47 favoured"}, "°C": [100, 150, 200, 250, 300, 350, 400], "W in a cycle": [0, 0, 0, 0, 0, 0, 0], "W from the precursor alone": [0.0057, 0.015, 0, 0, 0, 0, 0], "at_400_°C_where_the_cycles_give_no_growth": {"left_on_each_nm2": {"O*": 19}}}, "RPBE": {"outcomes": {"50 to 225 °C": "no growth of W, with solid WO3 favoured", "250 °C": "no growth of W, with solid W17O47 favoured", "275 °C": "no growth of W, with solid WO3 favoured", "300 to 325 °C": "no growth of W, with solid W17O47 favoured", "350 °C": "no growth of W, with solid WO3 favoured", "375 °C": "no growth of W, with solid W17O47 favoured", "400 °C": "no growth of W, with solid WO3 favoured", "425 to 450 °C": "no growth of W, with solid W17O47 favoured", "475 °C": "no growth of W, with solid WO3 favoured", "500 to 650 °C": "no growth of W, with solid W17O47 favoured"}, "°C": [100, 150, 200, 250, 300, 350, 400], "W in a cycle": [0, 0, 0, 0, 0, 0, 0], "W from the precursor alone": [0, 0, 0, 0, 0, -0.014, -0.4], "at_400_°C_where_the_cycles_give_no_growth": {"left_on_each_nm2": {"O*": 14}}}, "rev-vdW-DF2, if every adsorbate crowds every other": {"50 to 650 °C": "no growth of W, with solid W17O47 favoured"}, "rev-vdW-DF2, if a metal atom can join or leave the film with one halogen, as at a kink": {"50 to 650 °C": "no growth of W, with solid W17O47 favoured"}}, "one_simulated_cycle": {"about": "Cycle 3 of rev-vdW-DF2's simulation at 400 °C, on each nm². Only the largest amounts are given.", "doses": [{"dose": "WCl5", "gases_given_off_less_taken_up": {"O2(g)": 0.039}, "left_after_its_purge": {"O*": 19}}, {"dose": "O2", "gases_given_off_less_taken_up": {"O2(g)": -0.039}, "left_after_its_purge": {"O*": 19}}]}, "simulated_window_up_to_400_°C": {"rev-vdW-DF2": "none", "r²SCAN+rVV10": "none", "optB88-vdW": "none", "RPBE": "none", "agreement": "No functional has one.", "rev-vdW-DF2, if every adsorbate crowds every other": "none", "rev-vdW-DF2, if a metal atom can join or leave the film with one halogen, as at a kink": "none"}}